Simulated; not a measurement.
{"formula": "Ag3Ni3PtO8", "space_group": "C2/m", "property": "relaxed structure and formation energy", "method": {"name": "r²SCAN+U (U = 2.4 eV on Ni)", "program": "dft", "known_error": "On oxides and halides with a U in our tests, it missed measured formation enthalpies by 0.03 eV per atom and volumes by 1% on average. Its competing phases and elements may have used any of our builds. Put on one zero, their energies agreed within 0.13 meV per atom in nine of ten, but about one magnetic run in fifty ended in another state."}, "notes": ["A learned potential took the relaxation's first steps, and DFT finished it. No distortion of lower symmetry was looked for, except any that an order of spins or orbitals brings, so the crystal may be unstable against one.", "The values with spin–orbit coupling rest on a further run, with no atom moved and the spins started along c. All the others leave it out.", "The hull is built from a list of measured and predicted phases of these elements, in the same method. Most of those were relaxed by a learned potential and then loosely by DFT, which in a few left the potential's cell as it was.", "The energies of the metals with a U, and of O₂, F₂ and Cl₂, each have a shift that is fitted to measured formation enthalpies.", "The states at the Fermi level are averaged over about 0.1 eV.", "A label such as Ag1 counts that element's sites, in the structure's order.", "The formation energy is relative to fcc Ag, Ni's fitted energy, fcc Pt and O₂'s fitted energy.", "Our list of phases has no other structure of this formula, so none was compared.", "r²SCAN+U can choose the wrong magnetic order, or give one to a crystal that really has none."], "caution": "Some of these results are doubtful; see the notes after them.", "structure": {"cell": {"a": 10.403, "b": 5.886, "c": 7.26, "beta": 122.01}, "sites": [["Ag", "2a", 0, 0, 0], ["Ag", "4e", 0.25, 0.25, 0], ["Ni", "2c", 0, 0, 0.5], ["Ni", "4f", 0.25, 0.25, 0.5], ["Pt", "2d", 0, 0.5, 0.5], ["O", "4i", 0.1113, 0, 0.3429], ["O", "4i", 0.3882, 0, 0.6524], ["O", "8j", 0.1429, 0.2487, 0.67]], "relaxed_in": "r²SCAN+U (U = 2.4 eV on Ni)", "before_relaxation": {"source": "a calculated one from the Alexandria database", "space_group": "C2/m", "cell": {"a": 10.554, "b": 6.035, "c": 7.354, "beta": 122.56}, "sites": [["Ag", "2a", 0, 0, 0], ["Ag", "4e", 0.25, 0.25, 0], ["Ni", "2c", 0, 0, 0.5], ["Ni", "4f", 0.25, 0.25, 0.5], ["Pt", "2d", 0, 0.5, 0.5], ["O", "4i", 0.1102, 0, 0.3414], ["O", "4i", 0.3922, 0, 0.6543], ["O", "8j", 0.1433, 0.2507, 0.6689]]}}, "values": {"formation_energy_eV_per_atom": -0.738, "energy_above_hull_meV_per_atom": 44, "band_gap_eV": 0.0, "states_at_fermi_level_per_eV_per_atom": 0.23, "unenhanced_sommerfeld_coefficient_mJ_per_K2_per_mol_of_atoms": 0.55, "density_g_per_cm3": 7.25, "volume_Å3_per_atom": 12.56, "magnetic_order": "ferromagnetic", "kind_of_order_is_decided_in_this_method": true, "net_moment_μB_per_formula_unit": 3.0, "formation_energy_with_spin_orbit_eV_per_atom": -0.743, "band_gap_with_spin_orbit_eV": 0.0, "states_at_fermi_level_with_spin_orbit_per_eV_per_atom": 0.25, "dimensions_of_bonding": 3, "is_polar": false, "nearest_neighbours_Å": {"Ni–O": 1.94, "Pt–O": 1.99, "Ag–O": 2.04}, "neighbours": {"Ag1 and Ag2": "2 O at 2.04 to 2.12 Å (180° apart) and 4 Ag at 2.94 to 2.99 Å", "Ni1 and Ni2": "6 O at 1.94 to 2.05 Å [NiO₆ octahedron, angles 82 to 98°]", "Pt": "6 O at 1.99 Å [PtO₆ octahedron, angles 83 to 97°]", "O1": "3 Ni (2 at 1.95 and 1 at 2.01 Å) and 1 Ag at 2.12 Å", "O2": "2 Ni at 1.94 Å and 1 Pt at 1.99 Å", "O3": "2 Ni at 1.98 and 2.05 Å, 1 Pt at 1.99 Å and 1 Ag at 2.04 Å"}, "shortest_distances_of_other_pairs_Å": {"Ni–Ni": 2.94, "Ni–Pt": 2.94, "Ag–Ni": 3.48, "Ag–Pt": 3.48}, "lowest_mixture_of_other_formulas": [{"formula": "Ag3Ni2PtO6", "space_group": "C2/m", "share_of_atoms": 0.8, "formation_energy_eV_per_atom": -0.77, "structure_is_by_analogy": true}, {"formula": "Ni7O8", "space_group": "Fm-3m", "share_of_atoms": 0.143, "formation_energy_eV_per_atom": -1.166, "structure_is_from": "our own calculations"}, {"formula": "O2", "share_of_atoms": 0.057}], "energy_above_that_mixture_meV_per_atom": 44}, "notes_on_the_results": {"notes": ["Through its 6 O, each Ni shares edges with 4 Ni and 2 Pt. Through its 6 O, Pt shares edges with 6 Ni. That count leaves out Ag.", "Occupations of the d shells' natural orbitals, out of 1 for each spin, with U = 2.4 eV on Ni: Ni1, majority 1.00 × 2, 0.99, 0.94, 0.89 and minority 1.00 × 3, 0.21, 0.20; Ni2, majority 1.00 × 2, 0.99, 0.97, 0.74 and minority 1.00 × 3, 0.28, 0.20.", "The electrons with a U may settle in several states, and this is the lowest that a search found in this cell.", "The crystal comes out as a metal with its U, which suits insulators: a U favours moments, and an order of charges or orbitals that would open a gap can be missed."]}, "run_times": {"relaxation_and_ground_state": ["The learned potential PET-OMat, first guess at the structure, which DFT may not use (15 atoms): 8 s on 4 vCPUs (Intel Xeon).", "r²SCAN+U single point, 5 runs (15 atoms): from 11 s (36 k-points, spin-polarised, light settings) to 23 s (60 k-points, spin-polarised) on 4 vCPUs (AMD EPYC), summing to 85 s.", "r²SCAN+U single point, 20 runs (spin-polarised): from 9 s (15 atoms, 144 k-points, light settings) to 87 s (30 atoms, 288 k-points) on 16 vCPUs (AMD EPYC), summing to 8.1 min.", "r²SCAN+U search for the lowest filling of the orbitals, 2 runs (15 atoms, 16 k-points, spin-polarised, light settings): 18 to 33 s each on 4 vCPUs (AMD EPYC).", "r²SCAN+U relaxation, 4 runs (spin-polarised): from 36 s (15 atoms, 200 k-points, 8 steps) to 2.5 min (30 atoms, 288 k-points, 5 steps) on 16 vCPUs (AMD EPYC), summing to 4.5 min.", "r²SCAN+U single point with band energies, 3 runs (15 atoms, 576 k-points, spin-polarised): from 35 s (bands at 41 k-points) to 61 s (bands at 334 k-points) on 16 vCPUs (AMD EPYC), summing to 2.4 min.", "r²SCAN+U single point with density of states (15 atoms, 100 k-points, 800-point k-mesh for the density of states, spin-polarised): 20 s on 16 vCPUs (AMD EPYC).", "r²SCAN+U+SOC single point with density of states (15 atoms, 100 k-points, 800-point k-mesh for the density of states): 88 s on 16 vCPUs (AMD EPYC).", "Together these used 4.6 vCPU-hours."]}}